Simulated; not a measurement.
{"formula": "MgNiRh4Ga2", "space_group": "P4/mmm", "property": "magnetic moments under pressure", "method": {"name": "r²SCAN, from cells of slightly less and more volume with the shape and atoms relaxed, at 0 K", "program": "dft", "known_error": "In our tests of r²SCAN on three strongly magnetic metals, the net moment's fall with pressure was within 12% of the measured one in two of them, but three times too small in YFe₂, and in 29 crystals whose d ln m/d ln V was 1 or more, another meta-GGA found no magnetic order in half, and typically differed by a factor of two in the rest."}, "notes": ["The remaining notes are on the crystal's structure and ground state.", "r²SCAN can give a metal moments that are too large, or that the real one lacks, and can choose the wrong order."], "values": {"log_moment_slope_with_log_volume": 0.85, "hydrostatic_bulk_modulus_GPa": 195}, "structure": {"cell": {"a": 4.233, "c": 5.991}, "sites": [["Mg", "1a", 0, 0, 0], ["Ni", "1d", 0.5, 0.5, 0.5], ["Rh", "4i", 0, 0.5, 0.2589], ["Ga", "1b", 0, 0, 0.5], ["Ga", "1c", 0.5, 0.5, 0]], "relaxed_in": "r²SCAN", "starting_structure": "a calculated one from the Open Quantum Materials Database"}, "ground_state": {"method": "r²SCAN", "program": "dft", "energy_above_hull_meV_per_atom": 6, "magnetic_order": "ferromagnetic"}, "notes_on_the_results": {"notes": ["With 2% less and more volume (steps of 0.02 in ln V), and the shape and atoms relaxed, in the same magnetic order, the pressure changes by +4.09 and −3.71 GPa, which is a bulk modulus of 195 GPa. Each 1% of volume changes a by 0.32% and c by 0.35%.", "The integral of the spin density's size, which is 0.35 μB per atom, changes by −1.75% when squeezed and by +1.64% when stretched, so d ln m/d ln V is 0.85. The net moment changes by −0.029 and +0.026 μB per formula unit."]}, "run_times": {"this_property": ["r²SCAN relaxation in a fixed cell, 5 runs (8 atoms, 810 k-points, spin-polarised): from 12 s (1 step) to 21 s (3 steps) on 16 vCPUs (AMD EPYC), summing to 80 s."]}}